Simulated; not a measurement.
{"formula": "LaV(PO4)2", "space_group": "C2", "property": "magnetic ground state among collinear orders", "method": {"name": "r²SCAN+U (U = 1 eV on V)", "program": "dft", "known_error": "On oxides and halides with a U in our tests, it told rightly whether a magnet has a net moment or is an antiferromagnet in 158 of 184, missed measured ordered moments by 0.3 μB on average, and gave an order to 10 of 11 that really have none. Its competing phases and elements may have used one too. Put on one zero, their energies agreed within 0.13 meV per atom in nine of ten, but about one magnetic run in fifty ended in another state."}, "notes": ["The moments are spins alone, and a site's is that within a sphere whose radius is about 0.4 of its atom's shortest bond.", "In our tests on oxides, the gap in r²SCAN with a U missed measured ones by 0.5 eV on average, and was about as often too wide as too narrow."], "caution": "Some of these results are doubtful; see the notes after them.", "structure": {"cell": {"a": 7.942, "b": 5.236, "c": 7.281, "beta": 93.92}, "sites": [["La", "2a", 0, 0, 0], ["V", "2b", 0, 0.9639, 0.5], ["P", "4c", 0.1313, 0.4598, 0.2787], ["O", "4c", 0.0088, 0.2313, 0.2969], ["O", "4c", 0.0345, 0.7161, 0.2805], ["O", "4c", 0.1997, 0.4249, 0.087], ["O", "4c", 0.2385, 0.9528, 0.5599]], "relaxed_in": "r²SCAN+U (U = 1 eV on V)", "starting_structure": "a calculated one from the Alexandria database"}, "values": {"magnetic_order": "antiferromagnetic", "kind_of_order_is_decided_in_this_method": true, "net_moment_μB_per_formula_unit": 0.0, "site_moments_μB": {"V": [1.51, -1.51]}, "list_of_orders": [{"order": "the ground state's order (spins opposed in half of the V–V pairs at 4.76 Å and all at 7.28 Å)", "energy_meV_per_magnetic_atom": -1.0}, {"order": "spins opposed in half of the V–V pairs at 4.76 Å and none at 7.28 Å", "energy_meV_per_magnetic_atom": -1.0}, {"order": "spins opposed in all of the V–V pairs at 4.76 Å and all at 7.28 Å", "energy_meV_per_magnetic_atom": -0.5}, {"order": "spins opposed in all of the V–V pairs at 4.76 Å and none at 7.28 Å", "energy_meV_per_magnetic_atom": -0.5}, {"order": "parallel spins", "energy_meV_per_magnetic_atom": 0}]}, "ground_state": {"method": "r²SCAN+U", "program": "dft", "energy_above_hull_meV_per_atom": 22}, "notes_on_the_results": {"notes": ["By their coarse meshes of k-points, the list's energies can be several meV off.", "Spins are opposed in half of the V–V pairs at 4.76 Å and in all at 5.24 Å. The spins form alternating (1 1 −1) layers, 3.8 Å apart.", "This is the lowest state found from seven collinear starts. The list's distances and energies, per V, are from rougher runs with fewer k-points, on the structure relaxed from parallel spins. With the full k-points, and relaxed only where that promised a gain, this state lies 1.0 meV per V below parallel spins. Relaxing this order promised next to no gain, so its structure is the one to which the parallel start relaxed. The list leaves out further states, from 0.0 up.", "The electrons with a U may settle in several states, and this is the lowest that a search found in this cell."]}}